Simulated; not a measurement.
{"property": "adsorption energy", "adsorbate": "HF", "adsorbate_name": "hydrogen fluoride", "adsorbate_formula": "HF", "surface": "bare NiAl(110)", "series": ["Adsorption of the hydrides of C, N, O and F on bare NiAl(110), changing the element", "Adsorption of the hydrogen halides on bare NiAl(110), changing the halogen", "Adsorption of fluorinating gases on bare NiAl(110), changing the gas", "Adsorption of HF on bare silicides and aluminides, changing the compound"], "definition": "The energy of the slab with one adsorbate, less those of the relaxed clean slab and the free adsorbate, so that a negative one means binding. It has no zero-point, thermal or spin–orbit term.", "method": "Plane-wave PAW DFT, with a dipole correction and Gaussian smearing of 0.2 eV, extrapolated to none. r²SCAN+rVV10 relaxed the slabs at a cutoff of 570 eV with a shifted 2×2 mesh, and their energies are single points with a Γ-centred 3×3 mesh. rev-vdW-DF2 and vdW-DF2 each relaxed the lowest structure and its references again, with no search of its own (so a looser form may be lower in it) and with the slab scaled to its own lattice, at 510 eV (570 for vdW-DF2). The free adsorbate is in a box, at Γ with 0.01 eV of smearing. The DFT code's cutoffs are the middle of a smooth edge, and its single points have its search for lower electronic states. The slab's runs have no spin.", "slab": "The slab was cut from the bulk crystal, with 4 atomic layers. The lowest 2 are held at the bulk's places. Its cell has 32 Ni and 32 Al, and one adsorbate on one side, which is 1.08 per nm².", "search": "The learned potential PET-MAD with D3 and another learned potential proposed poses from 208 starts and 24 further moves. DFT took a few steps in 10 trials, and went on to relax 4. The search was for the whole molecule, and didn't look for its reactions, whose products may lie much lower. Starts were put in contact, so a barrier may lie between the gas and a structure here.", "known_errors": "Against 16 measured energies of NH₃ and small organic molecules on Cu, Ag, Au and Pt, r²SCAN+rVV10 failed our check. It missed them by 0.22 eV on average (31% of their mean), always binding too strongly, and changes between like cases by 0.22 eV (42%). The other methods' errors in the energies were 11% in rev-vdW-DF2, 34% in vdW-DF2 and 55% in RPBE (4 cases). None of those adsorbates had F. Against the RPA on its own structures, on Cu, Ru, Mo and TiN, r²SCAN+rVV10 bound molecules more strongly by 0.42 eV on average (44%, in 38 cases), and atoms and radicals by 0.45 eV (12%, in 17). rev-vdW-DF2 did so by 21% and 13%. In 70 random cases, two searches that were at least as thorough as this one differed by over 0.05 eV in five (by up to 1.2 eV, or about 50%), and in a sixth only one of them found a minimum with the molecule whole. So a lower structure is missed in a few per cent or more. In 25 cases, 1.3 to 2 times the area moved the energy by 0.02 eV on average (1%), and 0.19 at most. On ten metallic faces two more held layers moved CO's and O's energies by 0.06 eV on average (2%), and by 0.13 at most.", "adsorption_energy_eV": {"r²SCAN+rVV10": -0.27, "rev-vdW-DF2": -0.23, "vdW-DF2": -0.21}, "agreement": "The 3 functionals agree on the sign. They span 0.06 eV, or 22% of r²SCAN+rVV10's value.", "in_r²SCAN+rVV10": {"geometry": {"about": "A bond here is a distance within 0.4 Å of the sum of two covalent radii, or 0.3 Å with H, and a partial one within about 0.7 Å.", "binding": "Its F is near enough to the surface's Al for a long or partial bond.", "bonds_to_the_surface": {"adsorbate F to surface Al": {"ang": [2.24], "bond_index_ICOBI": [0.16]}}, "height_of_its_lowest_F_over_the_outermost_Al_and_Ni_ang": 2.35, "its_most_changed_bonds_free_and_adsorbed_ang": {"F–H": [[0.921, 0.953]]}, "largest_move_in_the_slab_but_for_H_ang": {"Al": 0.08}, "shortest_distance_to_its_periodic_images_ang": 9.15}, "parts_of_the_energy_eV": {"straining_the_slab": 0.02, "straining_the_adsorbate": 0.03, "joining_the_two_in_those_shapes": -0.32}, "rVV10's_term_within_the_whole_eV": -0.08, "bader_charges_e": {"net_on_the_adsorbate's_atoms": -0.12, "at_its_closest_bonds_before_and_after": {"adsorbate F": [-0.72, -0.82], "surface Al": [1.51, 1.72]}}, "dipole_of_the_free_adsorbate_debye": 1.79, "work_function_clean_and_covered_eV": [4.87, 4.79], "vibrations": {"about": "Harmonic and unscaled. The slab is fixed. Modes against the surface are rough, and those under 100 cm⁻¹ aren't listed.", "free_per_cm": [4092], "adsorbed_per_cm": [3436, 584, 251], "change_of_zero_point_energy_on_adsorption_eV": 0.03}, "other_relaxed_structures": [{"binding": "No atom of it is within bonding distance of the surface, and it has no ordinary hydrogen bond.", "energy_from_the_same_zero_eV": -0.25}], "structure": {"about": "In Å, from the slab's nearest atom, with z along the outward normal.", "cell_ang": [[11.43, 0.0, 0.0], [-5.715, 8.082, 0.0], [0.0, 0.0, 23.0]], "adsorbate": ["F 0.01 -0.55 2.18", "H 0.04 -1.46 1.92"], "nearest_atoms_of_the_slab": ["Al 0.00 0.00 0.00", "Ni 1.42 -2.05 -0.29", "Ni -1.42 -2.05 -0.29", "Al 0.00 -4.06 -0.07", "Al 2.86 -0.03 -0.09", "Al -2.86 -0.03 -0.09", "Ni 1.43 2.00 -0.28", "Ni -1.43 2.00 -0.28", "Al 0.00 -2.05 -2.19", "Al 2.85 -4.06 -0.08"]}}, "as_the_other_functionals_relaxed_it": {"rev-vdW-DF2": {"lattice_longer_by_percent": 0.8, "distance_from_its_F_to_Al_ang": 2.4}, "vdW-DF2": {"lattice_longer_by_percent": 2.8, "binding": "No atom of it is within bonding distance of the surface, and it has no ordinary hydrogen bond.", "distance_from_its_H_to_Ni_ang": 2.75}}, "orbital_levels_from_the_vacuum_eV": {"about": "An empty level within 1.2 eV of the vacuum is left out.", "r²SCAN+rVV10": {"free_adsorbate": {"highest_filled": -10.07}}}, "runs_below": "They are those on the slab with its adsorbate, and any that ran out of memory. The references' had like inputs, and are left out with their warnings. The first steps were stopped after six on purpose, which the DFT code can call a failure.", "run_times": ["relaxations with a learned potential, and not DFT (66 atoms): 14 s on one shared H100.", "search for poses with the learned potential PET-MAD-S 1.6.0 and D3 (66 atoms): 316 s on 16 vCPUs (Intel Xeon).", "r²SCAN+rVV10 first steps from several poses in the DFT code, 3 runs (66 atoms): 301 to 536 s each on 8 vCPUs (AMD EPYC).", "r²SCAN+rVV10 relaxation, 3 runs (66 atoms): 45 to 156 s each on 8 vCPUs (AMD EPYC).", "r²SCAN+rVV10 forces at displaced structures, for vibrations, in the DFT code (66 atoms): 453 s on 8 vCPUs (AMD EPYC).", "r²SCAN+rVV10 single point, 2 runs (66 atoms): 235 to 409 s each on 8 vCPUs (AMD EPYC).", "rev-vdW-DF2 relaxation (66 atoms): 122 s on 8 vCPUs (AMD EPYC).", "rev-vdW-DF2 single point (66 atoms): 63 s on 8 vCPUs (AMD EPYC).", "vdW-DF2 relaxation (66 atoms): 133 s on 8 vCPUs (AMD EPYC).", "vdW-DF2 single point (66 atoms): 66 s on 8 vCPUs (AMD EPYC)."]}